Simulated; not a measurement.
{"formula": "Sr2MnNbO6", "space_group": "I4/mmm", "property": "relaxed structure and formation energy", "method": {"name": "r²SCAN+U (U = 1.7 eV on Mn)", "program": "dft", "known_error": "On oxides and halides with a U in our tests, it missed measured formation enthalpies by 0.03 eV per atom and volumes by 1% on average. Its competing phases and elements may have used any of our builds. Put on one zero, their energies agreed within 0.13 meV per atom in nine of ten, but about one magnetic run in fifty ended in another state."}, "notes": ["A learned potential took the relaxation's first steps, and DFT finished it. No distortion of lower symmetry was looked for, except any that an order of spins or orbitals brings, so the crystal may be unstable against one.", "The hull is built from a list of measured and predicted phases of these elements, in the same method. Most of those were relaxed by a learned potential and then loosely by DFT, which in a few left the potential's cell as it was.", "The energies of the metals with a U, and of O₂, F₂ and Cl₂, each have a shift that is fitted to measured formation enthalpies.", "A label such as O1 counts that element's sites, in the structure's order.", "The formation energy is relative to fcc Sr (ferromagnetic in r²SCAN, unlike the real metal; the moments lower that metal by about 8 meV per Sr atom), Mn's fitted energy, bcc Nb and O₂'s fitted energy.", "The relaxed crystal is itself among the listed phases, one from the Materials Project.", "Its gap is called direct or indirect in the zone of the magnetic cell, which is twice as large as the crystal's primitive cell and folds its bands.", "In our tests on oxides, the gap in r²SCAN with a U missed measured ones by 0.5 eV on average, and was about as often too wide as too narrow.", "r²SCAN+U can choose the wrong magnetic order, or give one to a crystal that really has none."], "caution": "Some of these results are doubtful; see the notes after them.", "structure": {"cell": {"a": 5.506, "c": 8.3}, "sites": [["Sr", "4d", 0, 0.5, 0.25], ["Mn", "2a", 0, 0, 0], ["Nb", "2b", 0, 0, 0.5], ["O", "4e", 0, 0, 0.2636], ["O", "8h", 0.2458, 0.2458, 0]], "relaxed_in": "r²SCAN+U (U = 1.7 eV on Mn)", "before_relaxation": {"source": "a calculated one from the Materials Project", "space_group": "I4/mmm", "cell": {"a": 5.585, "c": 8.385}, "sites": [["Sr", "4d", 0, 0.5, 0.25], ["Mn", "2a", 0, 0, 0], ["Nb", "2b", 0, 0, 0.5], ["O", "4e", 0, 0, 0.262], ["O", "8h", 0.2455, 0.2455, 0]]}}, "values": {"formation_energy_eV_per_atom": -3.012, "energy_above_hull_meV_per_atom": 8, "band_gap_eV": 0.79, "gap_is_direct": false, "least_direct_gap_eV": 1.15, "density_g_per_cm3": 5.53, "volume_Å3_per_atom": 12.58, "magnetic_order": "antiferromagnetic", "kind_of_order_is_decided_in_this_method": true, "net_moment_μB_per_formula_unit": 0.0, "dimensions_of_bonding": 3, "is_polar": false, "nearest_neighbours_Å": {"Mn–O": 1.91, "Nb–O": 1.96, "Sr–O": 2.76}, "neighbours": {"Sr": "12 O (4 at 2.76 and 8 at 2.85 Å) [SrO₁₂ cuboctahedron]", "Mn": "6 O (4 at 1.91 and 2 at 2.19 Å) [MnO₆ octahedron, uneven bonds]", "Nb": "6 O (2 at 1.96 and 4 at 1.98 Å) [NbO₆ octahedron]", "O1": "1 Nb at 1.96 Å, 1 Mn at 2.19 Å (Nb–O–Mn 180°) and 4 Sr at 2.76 Å", "O2": "1 Mn at 1.91 Å, 1 Nb at 1.98 Å (Mn–O–Nb 180°) and 4 Sr at 2.85 Å"}, "shortest_distances_of_other_pairs_Å": {"Sr–Mn": 3.45, "Sr–Nb": 3.45, "Sr–Sr": 3.89, "Mn–Nb": 3.89}, "lowest_mixture_of_other_formulas": [{"formula": "Sr5Nb4O15", "space_group": "P-3c1", "share_of_atoms": 0.6, "formation_energy_eV_per_atom": -3.308, "structure_is_from": "the Materials Project"}, {"formula": "Sr2Mn2O5", "space_group": "Pbam", "share_of_atoms": 0.3, "formation_energy_eV_per_atom": -2.611, "structure_is_from": "the Materials Project"}, {"formula": "Mn3O4", "space_group": "I4_1/amd", "share_of_atoms": 0.058, "formation_energy_eV_per_atom": -2.061}, {"formula": "SrMnO3", "space_group": "C222_1", "share_of_atoms": 0.042, "formation_energy_eV_per_atom": -2.551, "structure_is_from": "the Materials Project"}], "energy_above_that_mixture_meV_per_atom": -18}, "notes_on_the_results": {"notes": ["Through its 12 O, Sr shares faces with 6 Sr, 4 Mn and 4 Nb, and corners with 12 Sr. Through its 6 O, Mn shares faces with 8 Sr, and corners with 6 Nb. Through its 6 O, Nb shares faces with 8 Sr, and corners with 6 Mn.", "The crystal lies 8 meV per atom above another structure of this formula, one from the Materials Project in space group P2_1/m. That structure has a formation energy of −3.021 eV per atom and 12.5 Å³ per atom, and is listed with 40 atoms in its primitive cell. On its own mesh of k-points, that structure's gap is 1.1 eV in r²SCAN+U (a full calculation may find another magnetic order, and a gap that differs by about 1 eV).", "Occupations of the d shells' natural orbitals, out of 1 for each spin, with U = 1.7 eV on Mn: Mn, majority 0.99 × 3, 0.98, 0.42 and minority 0.25, 0.15, 0.10, 0.08 × 2.", "The electrons with a U may settle in several states, and this is the lowest that a search found in this cell."]}, "run_times": {"relaxation_and_ground_state": ["The learned potential PET-OMat, first guess at the structure, which DFT may not use (10 atoms): 13 s on 4 vCPUs (AMD EPYC).", "r²SCAN+U single point, 11 runs (spin-polarised): from 7 s (20 atoms, 32 k-points, light settings) to 19 s (20 atoms, 64 k-points, light settings) on 4 vCPUs (AMD EPYC), summing to 1.9 min.", "r²SCAN+U single point, 2 runs (20 atoms, spin-polarised): 8 s (64 k-points, light settings) and 16 s (216 k-points) on 16 vCPUs (AMD EPYC).", "r²SCAN+U search for the lowest filling of the orbitals, 2 runs (spin-polarised, light settings): 6 s (10 atoms, 3×3×3 k-mesh) and 6 s (20 atoms, 16 k-points) on 4 vCPUs (AMD EPYC).", "r²SCAN+U relaxation (10 atoms, 144 k-points, spin-polarised, 6 steps): 20 s on 4 vCPUs (AMD EPYC).", "r²SCAN+U single point with band energies, 3 runs (20 atoms, 216 k-points, spin-polarised): from 16 s (bands at 7 k-points) to 34 s (bands at 110 k-points) on 16 vCPUs (AMD EPYC), summing to 71 s.", "Together these used 36 vCPU-minutes."]}}